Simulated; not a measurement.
{"formula": "Hf12Al3Sn", "space_group": "P4/mmm", "property": "optical response and colour of a metal", "method": {"name": "r²SCAN", "program": "dft", "known_error": "In our tests on 21 metals, its reflectance near 633 nm missed the measured one by 4 percentage points in the median, but by 19 to 28 in copper, TiN and AuAl₂, and in an earlier test by 38 in VN."}, "notes": ["The spectrum is that of independent particles, without local fields or spin–orbit coupling. The free electrons' damping isn't calculated, but taken as 0.1 eV. The transitions between bands are smeared by 0.1 eV, and their lifetimes, which would smooth peaks and dips, are left out.", "A reflectance is a flat surface's at normal incidence, and the colour is that of its mirror reflection in daylight. They and ε are means over polarisations. The film is free-standing and has that mean ε, and the sunlight is AM1.5G. The sphere is far smaller than the wavelength, and a value for a range is a mean over photon energy.", "The lowest plasmon is taken as the first energy at which ε₁ rises through zero with an ε₂ under 2, or under 5 if that zero is sharp. The strongest peak of energy loss can lie far higher. Over 8 eV ε₁ often grazes zero, so the plasmon can be many eV wide, and another zero could have counted. Its energy hasn't been tested against measurement."], "structure": {"cell": {"a": 4.322, "c": 17.548}, "sites": [["Hf", "1a", 0, 0, 0], ["Hf", "1b", 0, 0, 0.5], ["Hf", "2g", 0, 0, 0.2455], ["Hf", "4i", 0, 0.5, 0.1229], ["Hf", "4i", 0, 0.5, 0.3681], ["Al", "1c", 0.5, 0.5, 0], ["Al", "2h", 0.5, 0.5, 0.2473], ["Sn", "1d", 0.5, 0.5, 0.5]], "relaxed_in": "r²SCAN", "starting_structure": "a calculated one from the Alexandria database"}, "values": {"unscreened_plasma_energy_of_free_electrons_eV": 2.96, "least_unscreened_plasma_energy_over_polarisations_eV": 2.64, "polarisation_of_plasmon_and_onset": "across c", "lowest_plasmon_eV": 16.87, "interband_onset_eV": null, "reflectance_percent": {"450 nm": 54, "550 nm": 59, "633 nm": 57, "650 nm": 57}, "permittivity_at_633_nm": {"ε1": -0.15, "ε2": 25}, "interband_ε2": {"0.5 eV": 76, "0.75 eV": 58, "1 eV": 52, "1.25 eV": 42, "1.5 eV": 30, "2 eV": 25, "3 eV": 15, "5 eV": 7.8}, "plasmonic_quality_−ε1/ε2_at_633_nm": 0.01, "colour_CIELAB": {"L*": 81, "a*": -1, "b*": 3, "C*": 4}, "sunlight_absorbed_by_an_opaque_piece_percent": 39, "daylight_through_a_10_nm_film_percent": 19, "width_of_hyperbolic_range_eV": 0.0, "absorption_of_a_small_sphere_in_water_um2_per_um3": {"400 to 700 nm": 14, "700 to 1350 nm": 4.2}, "mean_interband_ε2_from_800_to_2500_nm": 50}, "ground_state": {"method": "r²SCAN", "program": "dft", "energy_above_hull_meV_per_atom": 25, "magnetic_order": "none"}, "notes_on_the_results": {"notes": ["The free electrons' plasma energy is 2.96 eV (3.1 across c and 2.6 along c). The plasmon is given for light polarised across c, where the crystal conducts best. That polarisation's ε₁ first rises through zero at 0.54 eV, but with an ε₂ of 75 that is too damped to count as a plasmon. The lowest zero that is sharp, or has little loss, is the plasmon at 16.87 eV.", "For light polarised across c, the ε₂ of the transitions between bands is already over 1 at 0.3 eV, the lowest energy that is looked at, so no onset is given. A clear window, in which it stays under 1 just above the plasmon, is looked for only where the plasmon lies under 5 eV.", "At 633 nm, by axis, ε is −0.54 + 26i across c and 0.63 + 23i along c. Depending on the polarisation, it reflects 58% across c and 56% along c, a contrast of 2 points.", "The absorption of a small sphere of it in water has no strong, clear peak between 0.5 and 5 eV, but rises to 69 μm² per μm³ by 5 eV. The sphere's plasmon needs ε₁ near −3.5 and a small ε₂.", "From 1.84 eV to 2.02 eV, ε₁ is negative for one polarisation and positive for another, and that is the widest of several such stretches. But to count as hyperbolic it has to be larger in size than ε₂ in both, and no such range is 0.05 eV wide. Within that stretch it comes nearest at 1.97 eV, where ε is −0.73 + 26i across c and 0.60 + 23i along c."]}, "run_times": {"this_property": ["r²SCAN single point with independent-particle optics (16 atoms, 196 k-points, 98-point k-mesh for the optics, 323 bands, k·p interpolation between the k-points): 5.1 min on 4 vCPUs (Intel Xeon)."]}}